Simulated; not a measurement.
{"formula": "LiRh(IO3)4", "space_group": "P-1", "property": "relaxed structure and formation energy", "method": {"name": "r²SCAN+rVV10", "program": "our DFT code", "known_error": "On layered crystals in our tests, it missed measured formation enthalpies by 0.08 eV per atom and volumes by 1.9% on average. Its competing phases and elements may have used any of our builds. Put on one zero, their energies agreed within 0.13 meV per atom in nine of ten, but about one magnetic run in fifty ended in another state."}, "notes": ["A learned potential took the relaxation's first steps, and DFT finished it. No distortion of lower symmetry was looked for, except any that an order of spins or orbitals brings, so the crystal may be unstable against one.", "The values with spin–orbit coupling rest on a further run, with no atom moved. All the others leave it out. In our tests on six compounds, our DFT code and VASP differed by 0.01 eV per atom on average in the coupling's effect on the formation energy.", "The hull is built from a list of measured and predicted phases of these elements, in the same method. Most of those were relaxed by a learned potential and then loosely by DFT, which in a few left the potential's cell as it was.", "In our tests the cohesive energies of 22 transition metals missed by 0.4 eV per atom on average, and a compound carries its elements' errors in proportion.", "A label such as I1 counts that element's sites, in the structure's order.", "The formation energy is relative to bcc Li, fcc Rh, solid I₂ and O₂ molecules.", "Our list of phases has no other structure of this formula, so none was compared.", "In our tests on compounds of Rh, Ir, Pd, Pt or Au with oxygen or a halogen, the gap in r²SCAN+rVV10 was typically 30 to 50% narrower than HSE06's, which may itself be too wide."], "structure": {"cell": {"a": 4.728, "b": 6.305, "c": 8.423, "alpha": 86.53, "beta": 89.66, "gamma": 88.88}, "sites": [["Li", "1a", 0, 0, 0], ["Rh", "1c", 0, 0.5, 0], ["I", "2i", 0.0078, 0.7894, 0.6598], ["I", "2i", 0.4939, 0.7217, 0.2544], ["O", "2i", 0.1521, 0.7525, 0.8664], ["O", "2i", 0.2044, 0.0341, 0.6141], ["O", "2i", 0.2523, 0.2712, 0.9126], ["O", "2i", 0.2526, 0.6085, 0.5691], ["O", "2i", 0.2604, 0.5093, 0.1871], ["O", "2i", 0.2904, 0.9482, 0.1785]], "relaxed_in": "r²SCAN+rVV10", "before_relaxation": {"source": "a guess, made by putting other elements into another crystal's structure, and relaxing or resizing it with learned potentials", "space_group": "P-1", "cell": {"a": 4.79, "b": 6.347, "c": 8.505, "alpha": 85.31, "beta": 89.47, "gamma": 89.19}, "sites": [["Li", "1a", 0, 0, 0], ["Rh", "1c", 0, 0.5, 0], ["I", "2i", 0.0111, 0.7973, 0.6622], ["I", "2i", 0.4948, 0.7154, 0.2525], ["O", "2i", 0.1523, 0.7576, 0.8681], ["O", "2i", 0.2031, 0.0454, 0.613], ["O", "2i", 0.241, 0.2729, 0.9095], ["O", "2i", 0.2499, 0.6167, 0.5708], ["O", "2i", 0.266, 0.504, 0.1815], ["O", "2i", 0.2961, 0.9449, 0.1771]]}}, "values": {"formation_energy_eV_per_atom": -0.623, "energy_above_hull_meV_per_atom": 0, "cohesive_energy_eV_per_atom": 3.26, "band_gap_eV": 1.78, "gap_is_direct": true, "least_direct_gap_eV": 1.78, "density_g_per_cm3": 5.36, "volume_Å3_per_atom": 13.92, "magnetic_order": "none", "formation_energy_with_spin_orbit_eV_per_atom": -0.61, "band_gap_with_spin_orbit_eV": 1.77, "least_direct_gap_with_spin_orbit_eV": 1.77, "dimensions_of_bonding": 2, "is_polar": false, "nearest_neighbours_Å": {"I–O": 1.79, "Rh–O": 2.01, "Li–O": 2.05}, "neighbours": {"Li": "6 O (2 at 2.05, 2 at 2.09 and 2 at 2.19 Å) [LiO₆ octahedron, angles 77 to 103°]", "Rh": "6 O (2 at 2.01, 2 at 2.02 and 2 at 2.03 Å) [RhO₆ octahedron, angles 81 to 99°]", "I1": "3 O (1 at 1.81, 1 at 1.84 and 1 at 1.87 Å) [IO₃ trigonal pyramid]", "I2": "4 O (3 at 1.79 to 1.87 and 1 at 2.44 Å) [IO₃ trigonal pyramid]", "O1 and O3": "1 I at 1.84 to 1.87 Å, 1 Rh at 2.02 to 2.03 Å and 1 Li at 2.09 to 2.19 Å", "O2": "2 I at 1.84 and 2.44 Å (140° apart)", "O4": "1 I at 1.81 Å", "O5": "1 I at 1.87 Å and 1 Rh at 2.01 Å (I–O–Rh 132°)", "O6": "1 I at 1.79 Å and 1 Li at 2.05 Å"}, "shortest_distances_of_other_pairs_Å": {"Li–Rh": 3.15}, "lowest_mixture_of_other_formulas": [{"formula": "I2O5", "space_group": "P2_1/c", "share_of_atoms": 0.544, "formation_energy_eV_per_atom": -0.289, "structure_is_from": "the Materials Project"}, {"formula": "LiIO3", "space_group": "P6_3", "share_of_atoms": 0.278, "formation_energy_eV_per_atom": -1.052, "structure_is_from": "the Materials Project"}, {"formula": "RhO2", "space_group": "P4_2/mnm", "share_of_atoms": 0.167, "formation_energy_eV_per_atom": -1.002, "structure_is_from": "the Materials Project"}, {"formula": "I2", "share_of_atoms": 0.011}], "energy_above_that_mixture_meV_per_atom": -6}, "notes_on_the_results": {"notes": ["Through its 6 O, Li shares edges with 2 Rh, and corners with 6 I. Through its 6 O, Rh shares edges with 2 Li, and corners with 6 I. Through its 3 O, I1 shares corners with 1 Li, 1 Rh and 1 I (I–O–I 140°). Through its 4 O, I2 shares corners with 2 Li, 2 Rh and 1 I (I–O–I 140°).", "The strongest bonds, judged by their lengths, form layers, and the shortest contact between those is I–O at 2.69 Å.", "The relaxed crystal is itself among the listed phases, one built by analogy with a form of LiInI₄O₁₂.", "No moments survive from a start with parallel spins.", "The band gap is direct, at Γ."]}, "run_times": {"relaxation_and_ground_state": ["The learned potential PET-MAD, first guess at the structure, which DFT may not use (18 atoms): 11 s on 4 vCPUs (AMD EPYC).", "Our DFT code, r²SCAN+rVV10 single point (18 atoms, 36 k-points, spin-polarised): 9 s on 16 vCPUs (Intel Xeon).", "Our DFT code, r²SCAN+rVV10 single point (18 atoms, 30 k-points): 16 s on 4 vCPUs (Intel Xeon).", "Our DFT code, r²SCAN+rVV10 relaxation, 2 runs (18 atoms): 18 s (36 k-points, 11 steps) and 21 s (160 k-points, 2 steps) on 16 vCPUs (Intel Xeon).", "Our DFT code, r²SCAN+rVV10 single point with band energies, 2 runs (18 atoms, 40 k-points): 16 s (bands at 15 k-points) and 24 s (bands at 154 k-points) on 16 vCPUs (Intel Xeon).", "Our DFT code, r²SCAN+rVV10+SOC single point with band energies (18 atoms, 30 k-points, bands at 12 k-points): 18 s on 16 vCPUs (Intel Xeon).", "Together these used 30 vCPU-minutes."]}}